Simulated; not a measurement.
{"formula": "Mg6Bi2PN", "space_group": "Fm-3m", "property": "refractive index and optical absorption", "method": {"name": "r²SCAN with spin–orbit coupling, by independent particles, with the shift that would give HSE06's gap without the coupling, and without excitons, local fields or phonons", "program": "dft", "known_error": "In our tests it missed 15 measured gaps of compounds of Tl, Pb or Bi by 0.4 eV on average, mostly too low, and eight refractive indices were 4% too high."}, "notes": ["Each transition is smeared by 0.1 eV, which limits how well an onset is placed.", "The remaining notes are on the crystal's structure and ground state.", "The ground state's two gaps alone don't show whether spin–orbit coupling has inverted the bands.", "Without spin–orbit coupling, the gap in r²SCAN of a compound of Pb, Bi or Po can be far wider than the real one, as it is in PbTe and Bi₂Te₃.", "With spin–orbit coupling a gap in r²SCAN is usually too narrow, unless the bands are inverted, so it needn't be nearer the real one than the gap without."], "caution": "Some of these results are doubtful; see the notes after them.", "structure": {"cell": {"a": 9.273}, "sites": [["Mg", "24e", 0.27, 0, 0], ["Bi", "8c", 0.25, 0.25, 0.25], ["P", "4a", 0, 0, 0], ["N", "4b", 0.5, 0.5, 0.5]], "relaxed_in": "r²SCAN", "starting_structure": "a calculated one from the Materials Project"}, "values": {"refractive_index_at_long_wavelengths": 3.95, "electronic_permittivity": 15.6, "refractive_index_at_589_nm": 4.64, "abbe_number": null, "onset_of_direct_absorption_at_1_per_μm_eV": 0.66, "onset_above_band_gap_eV": 0.06, "onset_of_direct_absorption_at_10_per_μm_eV": 1.72, "direct_absorption_at_589_nm_per_μm": 27, "efficiency_of_an_ideal_solar_cell_0.5_μm_thick_by_direct_absorption_percent": 18.6}, "ground_state": {"method": "r²SCAN", "program": "dft", "energy_above_hull_meV_per_atom": 35, "magnetic_order": "none"}, "notes_on_the_results": {"notes": ["Every transition is moved up by 0.05 eV, which without the coupling would make the least direct gap 0.97 eV, as in HSE06. The coupling narrows r²SCAN's least direct gap by 0.37 eV, to 0.55 eV, which the shift makes 0.60 eV. It narrows r²SCAN's band gap by 0.37 eV, and the same change turns the 0.97 eV in HSE06 into 0.60 eV.", "Up to 8 eV, the mean ε₂, smoothed, has a peak of 23 at 3.2 eV.", "Light of 589 nm lies above the direct gap, so the index there is the real part of a complex one, which we haven't tested and which can change fast with the wavelength. The index doesn't rise from 656 nm to 486, where it is 4.60 and 4.40, so it has no Abbe number.", "Sunlight (AM1.5G) offers 62.1 mA/cm² above the band gap of 0.60 eV, of which a film 500 nm thick on a mirror, with no reflection at its front, absorbs 60.6. With only the radiative loss of a perfect absorber with that gap, a film's efficiency would be 18.6%.", "Without the coupling, by the same functional and shift, absorption would reach 1 per μm at 1.01 eV, which is 0.04 eV above its band gap of 0.97 eV; at 589 nm the absorption would be 22 per μm and the index 4.78; a film's efficiency would be 30.1%."]}, "run_times": {"this_property": ["HSE06 single point with band energies (10 atoms, 4×4×4 k-mesh, bands at 1 k-point): 20 s on 16 vCPUs (AMD EPYC).", "r²SCAN+SOC single point with band energies (10 atoms, 4×4×4 k-mesh, with a search for the band edges over many further k-points): 6 s on 16 vCPUs (AMD EPYC).", "r²SCAN+SOC ground state and band symmetries (10 atoms, 4×4×4 k-mesh): 18 s on 16 vCPUs (AMD EPYC).", "r²SCAN+SOC single point with independent-particle optics (10 atoms, 5×5×5 k-mesh, 25×25×25 k-mesh for the optics, 78 empty bands): 17 min on 16 vCPUs (AMD EPYC).", "r²SCAN single point with independent-particle optics (10 atoms, 5×5×5 k-mesh, 25×25×25 k-mesh for the optics, 39 empty bands): 61 s on 16 vCPUs (AMD EPYC).", "r²SCAN single point with independent-particle optics (10 atoms, 6×6×6 k-mesh, 39 empty bands): 48 s on 4 vCPUs (AMD EPYC).", "Together these used 4.9 vCPU-hours."]}}